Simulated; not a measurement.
{"series": "Zr on Ti in anatase TiO₂", "what_changes": "the dopant's concentration, and with it the shape of its ordered array", "about": "These values are gathered from the members' own records, and the series may have further members that aren't given here. A pair of members is compared in the methods that have both. The methods disagree on it if two put it in opposite orders, each by more than any stated margin, and it's otherwise too close to tell if one is within that margin. Signs are counted likewise. A percentage is null where the mean size is within the margin. Agreement between methods doesn't show that they're right.", "quantities": [{"quantity": "free electrons for each dopant, with holes negative", "methods_and_checks": ["Plane-wave PAW calculations in VASP 6.6.1 (our patched build) of ordered supercells with the undoped lattice, on r²SCAN's structures (with rVV10 in a layered host), with no spin–orbit coupling. Our own script unfolds their bands onto the host's."], "members": [{"member": "1.56% of the Ti sites (4.6×10²⁰ cm⁻³)", "r²SCAN": 0.0, "TASK": 0.0, "LAK": 0.0}, {"member": "3.12% of the Ti sites (9.1×10²⁰ cm⁻³)", "r²SCAN": 0.0, "TASK": 0.0, "LAK": 0.0}, {"member": "6.25% of the Ti sites (1.8×10²¹ cm⁻³)", "HSE06": 0.0, "r²SCAN": 0.0, "TASK": 0.0, "LAK": 0.0}], "agreement": {"margin": 0.15, "all methods": {"on_each_member's_sign": {"agree": 0, "disagree": 0, "too_close_to_tell": 3}, "on_each_pair's_order": {"agree": 0, "disagree": 0, "too_close_to_tell": 3}}, "TASK against r²SCAN": {"on_each_member's_sign": {"agree": 0, "disagree": 0, "too_close_to_tell": 3}, "on_each_pair's_order": {"agree": 0, "disagree": 0, "too_close_to_tell": 3}, "mean_difference": 0.0, "mean_absolute_difference_as_percent_of_the_mean_size": null, "mean_absolute_difference_in_changes_between_members_as_percent_of_their_mean_size": null}, "LAK against r²SCAN": {"on_each_member's_sign": {"agree": 0, "disagree": 0, "too_close_to_tell": 3}, "on_each_pair's_order": {"agree": 0, "disagree": 0, "too_close_to_tell": 3}, "mean_difference": 0.0, "mean_absolute_difference_as_percent_of_the_mean_size": null, "mean_absolute_difference_in_changes_between_members_as_percent_of_their_mean_size": null}}}, {"quantity": "the gap between the cell's own filled and empty bands, at the undoped lattice, in eV", "methods_and_checks": ["Plane-wave PAW calculations in VASP 6.6.1 (our patched build) of ordered supercells with the undoped lattice, on r²SCAN's structures (with rVV10 in a layered host), with no spin–orbit coupling. Our own script unfolds their bands onto the host's. It's over the k-points that were run, and counts the dopant's own bands. It's negative where they overlap, and isn't given where the carriers are clearly free or a band is partly filled."], "members": [{"member": "1.56% of the Ti sites (4.6×10²⁰ cm⁻³)", "r²SCAN": 2.562, "TASK": 3.008, "LAK": 2.754}, {"member": "3.12% of the Ti sites (9.1×10²⁰ cm⁻³)", "r²SCAN": 2.571, "TASK": 3.018, "LAK": 2.768}, {"member": "6.25% of the Ti sites (1.8×10²¹ cm⁻³)", "HSE06": 3.639, "r²SCAN": 2.577, "TASK": 3.026, "LAK": 2.772}], "agreement": {"margin": 0.01, "all methods": {"on_each_member's_sign": {"agree": 3, "disagree": 0}, "on_each_pair's_order": {"agree": 1, "disagree": 0, "too_close_to_tell": 2}}, "TASK against r²SCAN": {"on_each_member's_sign": {"agree": 3, "disagree": 0}, "on_each_pair's_order": {"agree": 1, "disagree": 0, "too_close_to_tell": 2}, "mean_difference": 0.447, "mean_absolute_difference_as_percent_of_the_mean_size": 17.4, "mean_absolute_difference_in_changes_between_members_as_percent_of_their_mean_size": 20.0}, "LAK against r²SCAN": {"on_each_member's_sign": {"agree": 3, "disagree": 0}, "on_each_pair's_order": {"agree": 1, "disagree": 0, "too_close_to_tell": 2}, "mean_difference": 0.195, "mean_absolute_difference_as_percent_of_the_mean_size": 7.6, "mean_absolute_difference_in_changes_between_members_as_percent_of_their_mean_size": 33.3}}}, {"quantity": "the change in the gap between the host's band edges, at the undoped lattice, in eV", "methods_and_checks": ["Plane-wave PAW calculations in VASP 6.6.1 (our patched build) of ordered supercells with the undoped lattice, on r²SCAN's structures (with rVV10 in a layered host), with no spin–orbit coupling. Our own script unfolds their bands onto the host's. None of these functionals has the carriers' dynamical screening, which narrows a real doped crystal's gap, and only the hybrid has part of their exchange. The gap's narrowing by carriers missed our check: for Si in β-Ga₂O₃ and Zn in GaAs, HSE06 gave only about 12% of that inferred from measurements, and the meta-GGAs about 5%. For 11 isovalent dopants in tetrahedral hosts and In₂O₃, HSE06's change of gap, with the lattice free, always had the measured sign, and a median error of 0.02 eV, or 18% (15 to 34% in the meta-GGAs). It missed our check on the differences between one host's dopants. The array's shape matters. For 147 dopants in two shapes of cell, scaled to one concentration, r²SCAN's change of gap differed by a median of 0.012 eV (28% of it), and for one in ten by over 0.04 eV, or more than its own size. The edges are the host's own, at 0.86 of the way from Γ to X and at Γ, and each is the mean of any states that the dopant splits, at one k-point of the cell. Its own states, a split-off one or another valley may lie further into the gap."], "members": [{"member": "1.56% of the Ti sites (4.6×10²⁰ cm⁻³)", "r²SCAN": 0.016, "TASK": 0.018, "LAK": 0.017}, {"member": "3.12% of the Ti sites (9.1×10²⁰ cm⁻³)", "r²SCAN": 0.032, "TASK": 0.037, "LAK": 0.031}, {"member": "6.25% of the Ti sites (1.8×10²¹ cm⁻³)", "HSE06": 0.058, "r²SCAN": 0.052, "TASK": 0.058, "LAK": 0.056}], "agreement": {"margin": 0.01, "all methods": {"on_each_member's_sign": {"agree": 3, "disagree": 0}, "on_each_pair's_order": {"agree": 3, "disagree": 0}}, "TASK against r²SCAN": {"on_each_member's_sign": {"agree": 3, "disagree": 0}, "on_each_pair's_order": {"agree": 3, "disagree": 0}, "mean_difference": 0.00433, "mean_absolute_difference_as_percent_of_the_mean_size": 13.0, "mean_absolute_difference_in_changes_between_members_as_percent_of_their_mean_size": 11.1}, "LAK against r²SCAN": {"on_each_member's_sign": {"agree": 3, "disagree": 0}, "on_each_pair's_order": {"agree": 3, "disagree": 0}, "mean_difference": 0.00133, "mean_absolute_difference_as_percent_of_the_mean_size": 6.0, "mean_absolute_difference_in_changes_between_members_as_percent_of_their_mean_size": 13.9}}}, {"quantity": "the change in the gap once the lattice is free, in eV", "methods_and_checks": ["Plane-wave PAW calculations in VASP 6.6.1 (our patched build) of ordered supercells with the undoped lattice, on r²SCAN's structures (with rVV10 in a layered host), with no spin–orbit coupling. Our own script unfolds their bands onto the host's. None of these functionals has the carriers' dynamical screening, which narrows a real doped crystal's gap, and only the hybrid has part of their exchange. The gap's narrowing by carriers missed our check: for Si in β-Ga₂O₃ and Zn in GaAs, HSE06 gave only about 12% of that inferred from measurements, and the meta-GGAs about 5%. For 11 isovalent dopants in tetrahedral hosts and In₂O₃, HSE06's change of gap, with the lattice free, always had the measured sign, and a median error of 0.02 eV, or 18% (15 to 34% in the meta-GGAs). It missed our check on the differences between one host's dopants. The array's shape matters. For 147 dopants in two shapes of cell, scaled to one concentration, r²SCAN's change of gap differed by a median of 0.012 eV (28% of it), and for one in ten by over 0.04 eV, or more than its own size. The edges are the host's own, at 0.86 of the way from Γ to X and at Γ, and each is the mean of any states that the dopant splits, at one k-point of the cell. Its own states, a split-off one or another valley may lie further into the gap. To that is added the undoped host's change of gap, in r²SCAN, under the strain that would free the doped cell."], "members": [{"member": "1.56% of the Ti sites (4.6×10²⁰ cm⁻³)", "r²SCAN": 0.016, "TASK": 0.018, "LAK": 0.017}, {"member": "3.12% of the Ti sites (9.1×10²⁰ cm⁻³)", "r²SCAN": 0.033, "TASK": 0.038, "LAK": 0.032}, {"member": "6.25% of the Ti sites (1.8×10²¹ cm⁻³)", "HSE06": 0.059, "r²SCAN": 0.053, "TASK": 0.059, "LAK": 0.057}], "agreement": {"margin": 0.01, "all methods": {"on_each_member's_sign": {"agree": 3, "disagree": 0}, "on_each_pair's_order": {"agree": 3, "disagree": 0}}, "TASK against r²SCAN": {"on_each_member's_sign": {"agree": 3, "disagree": 0}, "on_each_pair's_order": {"agree": 3, "disagree": 0}, "mean_difference": 0.00433, "mean_absolute_difference_as_percent_of_the_mean_size": 12.7, "mean_absolute_difference_in_changes_between_members_as_percent_of_their_mean_size": 10.8}, "LAK against r²SCAN": {"on_each_member's_sign": {"agree": 3, "disagree": 0}, "on_each_pair's_order": {"agree": 3, "disagree": 0}, "mean_difference": 0.00133, "mean_absolute_difference_as_percent_of_the_mean_size": 5.9, "mean_absolute_difference_in_changes_between_members_as_percent_of_their_mean_size": 13.5}}}, {"quantity": "the lattice's mean linear strain over the dopants' density, in Å³", "methods_and_checks": ["r²SCAN in VASP 6.6.1 (our patched build): the stress of an ordered supercell, relaxed at the undoped lattice, over the host's stiffness. Against measured lattices, for 17 dopants in Si, Ge, diamond, GaAs, GaSb and two oxides, the median error in the strain over the dopants' density was 0.25 Å³, or 9%, with every sign right, which passed our check. In those oxides, Nb's in SrTiO₃ was 1% too large, and Sn's in In₂O₃ 37% too small. It has no layered host."], "members": [{"member": "1.56% of the Ti sites (4.6×10²⁰ cm⁻³)", "r²SCAN": 2.9}, {"member": "3.12% of the Ti sites (9.1×10²⁰ cm⁻³)", "r²SCAN": 2.92}, {"member": "6.25% of the Ti sites (1.8×10²¹ cm⁻³)", "r²SCAN": 2.96}]}]}